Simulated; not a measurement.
{"material": "amorphous SiO₂/largely crystalline HfO₂ with an oxide layer of 75% Dy and 25% Ge", "family": "dipole layers between amorphous silica and largely crystalline hafnia", "design": {"dopant": "Ge", "codopant": "Dy", "share": 75}, "added_cations_1e14_per_cm2": {"Dy": 5.44, "Ge": 1.81}, "method": "Learned potentials made this structure. NEP89 quenched the two films, and PET-MAD relaxed them, and then, with every mass set to 25 u, melted the middle of the stack at 5000 K, held it at 3200 K for 4.5 ps, cooled it to 1400 K in 9 ps and then to 100 K, and relaxed it. r²SCAN in our DFT code at 500 eV (PAW, Γ point, dipole correction) then relaxed it for up to 12 steps, towards 0.12 eV/Å. Atoms tagged 0 stayed where the potentials put them, and those tagged 2 moved as one body. The undoped stacks' and crystalline oxides' values were calculated beforehand in our DFT code, with the same PAW files. A threshold shift is the vacuum step of a blank, which is the same stack with a layer of HfO₂, less this stack's. The learned potential is poor for open 4f shells, so it melted Y in place of Dy, and only the DFT relaxation tells the two apart. There Dy is trivalent, with its 4f electrons held in the core, so their levels are left out of the gap.", "check_against_measurements": "This method missed its check: for six elements, differences between mean shifts were 0.32 V off, where 0.25 was allowed and predicting no change gives 0.44. That supports a large change's direction, and not its size. The other quantities are unchecked. Measured with Dy alone, in other stacks: about −0.25 V from a 1 nm cap, of which an unknown share reached the interface (Van Elshocht et al., Journal of Vacuum Science and Technology B 27, 209, 2009). No measured shift was compared for Ge.", "limits": "There is no silicon channel, gate metal or fixed charge, and the layer was put at the interface by hand. The potentials have no explicit long-range electrostatics. PET-MAD's energies favour large dipoles more than r²SCAN's do, so it probably exaggerates differences between layers. The slab's free faces can set its gap. The melt's height is fixed by an assumed volume for each oxide, which the added thickness mostly repeats.", "note": "This is one small glass. Its step scatters from glass to glass by 0.6 to 1.2 V, depending on the layer, so only the mean of many is a prediction. A state's shares are as our DFT code divides it among the atoms, and another division would give other shares.", "caution": "Some of these results are doubtful; see the notes after them.", "zero_of_the_shifts": "The blank only adds HfO₂ to HfO₂, which should shift nothing, yet its vacuum step lies 0.26 ± 0.05 V from that of the stack with no layer, for an unknown cause. So the zero of these shifts is unsure by about that much, and those from the blank were mostly more negative than the measured ones.", "threshold_shift_of_all_cells_V": {"mean": -0.312, "standard_error": 0.073, "cells": 125, "mean_from_the_stack_with_no_layer": -0.043}, "r2SCAN": {"vacuum_step_hafnia_less_silica_eV": -2.208, "slab_gap_eV": 3.851, "highest_filled_state_shares": {"O": 0.95, "Si": 0.03, "Hf": 0.0, "Dy": 0.01, "Ge": 0.0}, "lowest_empty_state_shares": {"O": 0.37, "Si": 0.0, "Hf": 0.63, "Dy": 0.0, "Ge": 0.0}, "threshold_shift_V": 0.35, "largest_force_left_eV_per_angstrom": 0.058, "dopants": {"Dy": {"effective_coordination_number": 5.24, "oxygen_bond_angstrom": 2.267, "share_of_its_oxygens_on_Si": 0.52, "share_of_its_oxygens_on_Hf": 0.59}, "Ge": {"effective_coordination_number": 3.98, "oxygen_bond_angstrom": 1.754, "share_of_its_oxygens_on_Si": 0.38, "share_of_its_oxygens_on_Hf": 0.5}}, "Si_O_Si_bridges": 38, "oxygens_on_one_Si": 20, "O_O_bonds": 0}, "structure_from_the_learned_potentials": {"cell_angstrom": [10.5, 10.5, 29.0], "elements": "O O Si O Si O O O O O Si Si O O O O O O O Si O O Si O O O O O Si O O O O Si O Si O Si O O Si O O O Si O O O Si O Si Si Si Si Si O O O O O O O O O Si Si Si Si O Si O Si Hf O O O Hf Hf O O O O O O Hf Hf O O O O O O O O O O O O O O O Hf Hf O O Hf Hf O O Hf Hf O O O Hf O O Hf Hf Hf O Hf O O O O O Hf O O Hf Hf O Hf O O O O Hf Hf O O Hf Hf O O Dy O Dy O Dy O Ge O O O Dy Dy O Dy O Ge O O O", "tags": "000100110111100000111011001101010000010101100100101111111100111110000000112212212121222121111221222222112111122221221122112121122211211112121112111111111111111111111", "positions_angstrom": [[3.497, 2.172, 6.174], [4.709, 10.22, 8.501], [0.591, 2.062, 8.536], [7.372, 2.538, 9.299], [2.102, 1.363, 6.184], [1.678, 7.81, 5.076], [0.766, 2.009, 10.149], [3.826, 7.804, 13.17], [9.574, 1.588, 8.192], [8.601, 0.665, 10.51], [5.818, 2.473, 9.772], [1.17, 5.145, 11.062], [4.735, 6.641, 10.731], [1.025, 2.388, 5.519], [9.637, 4.157, 6.267], [4.038, 8.484, 5.728], [7.383, 0.137, 8.143], [5.687, 0.768, 6.334], [4.309, 9.111, 10.568], [4.909, 6.881, 12.418], [0.188, 5.875, 9.948], [10.448, 8.305, 8.809], [4.37, 0.151, 10.008], [5.526, 3.64, 10.846], [1.365, 6.654, 7.457], [8.922, 6.267, 7.888], [8.293, 7.161, 10.115], [3.082, 1.112, 10.149], [2.509, 8.99, 5.834], [9.074, 8.017, 13.019], [2.26, 10.498, 5.309], [6.471, 9.518, 15.021], [4.19, 7.248, 8.105], [8.236, 1.189, 9.011], [9.948, 6.637, 5.541], [6.011, 10.142, 7.475], [7.526, 5.428, 5.847], [3.97, 7.732, 9.704], [5.747, 3.474, 6.249], [5.21, 1.051, 13.615], [4.978, 2.168, 6.789], [8.104, 5.652, 12.311], [0.304, 4.497, 12.234], [4.911, 2.234, 8.432], [9.001, 5.64, 6.396], [6.344, 7.645, 12.439], [5.216, 6.1, 6.209], [1.629, 1.094, 7.733], [2.209, 2.342, 10.857], [0.963, 3.523, 7.896], [7.894, 2.845, 14.209], [9.592, 6.93, 9.232], [6.566, 0.325, 14.075], [4.098, 3.0, 16.368], [7.764, 7.097, 12.995], [2.36, 7.79, 9.702], [5.732, 9.717, 17.676], [2.264, 3.986, 10.546], [6.573, 4.87, 8.302], [2.074, 9.091, 7.387], [8.062, 2.378, 12.633], [5.595, 1.048, 10.596], [9.888, 0.433, 12.847], [9.093, 3.67, 14.834], [8.536, 0.858, 12.112], [6.244, 4.941, 6.695], [4.938, 7.596, 6.737], [1.471, 7.997, 8.382], [6.199, 8.6, 7.009], [1.042, 6.544, 5.858], [1.518, 5.007, 5.574], [0.704, 3.779, 6.294], [9.805, 9.328, 19.744], [7.383, 10.396, 12.756], [6.212, 6.415, 22.108], [9.712, 3.892, 21.919], [6.351, 9.242, 19.669], [7.961, 5.3, 22.401], [7.957, 9.179, 23.854], [8.017, 10.242, 20.341], [6.212, 3.891, 21.917], [7.908, 5.15, 20.331], [2.711, 6.414, 22.11], [8.279, 8.219, 18.904], [4.461, 5.301, 22.4], [0.96, 0.052, 22.386], [7.964, 6.74, 23.921], [0.701, 2.741, 19.301], [9.71, 1.172, 22.1], [3.092, 2.589, 17.623], [3.533, 2.616, 14.919], [2.421, 5.094, 18.25], [4.818, 4.616, 19.737], [4.459, 9.18, 23.858], [4.461, 6.739, 23.924], [9.555, 0.318, 18.083], [6.208, 9.143, 21.905], [4.459, 3.926, 23.87], [9.711, 6.417, 22.099], [4.459, 1.484, 23.915], [9.711, 9.146, 21.903], [6.212, 7.89, 23.491], [7.755, 6.333, 18.734], [4.391, 9.949, 20.098], [2.711, 9.141, 21.904], [10.365, 9.33, 13.921], [9.695, 3.925, 19.744], [6.214, 1.112, 19.187], [2.966, 7.52, 18.792], [0.96, 5.3, 22.399], [9.711, 7.888, 23.486], [0.962, 3.926, 23.871], [0.96, 1.484, 23.917], [7.954, 2.981, 18.986], [2.711, 7.889, 23.491], [2.71, 1.167, 22.099], [7.616, 6.581, 14.569], [6.091, 5.561, 15.329], [9.711, 2.633, 23.499], [6.21, 2.633, 23.497], [2.721, 2.187, 12.383], [0.539, 10.12, 16.932], [7.96, 3.926, 23.873], [0.976, 5.063, 20.328], [2.709, 3.89, 21.915], [9.746, 9.198, 15.764], [0.813, 7.806, 20.378], [4.459, 0.051, 22.385], [0.956, 6.739, 23.921], [6.21, 1.167, 22.103], [4.264, 0.899, 18.324], [2.493, 3.547, 19.502], [7.96, 1.484, 23.919], [2.438, 9.159, 19.777], [0.916, 10.439, 20.315], [3.777, 9.912, 15.725], [9.73, 5.559, 18.448], [0.959, 9.179, 23.857], [1.083, 6.556, 18.853], [7.96, 0.054, 22.386], [5.061, 7.267, 16.109], [6.822, 5.524, 17.206], [6.041, 3.053, 20.004], [2.711, 2.633, 23.495], [1.13, 0.25, 15.134], [0.539, 8.477, 18.091], [4.71, 3.196, 12.981], [5.37, 2.05, 16.901], [2.934, 0.528, 14.037], [4.112, 2.204, 19.918], [4.448, 6.094, 18.102], [1.691, 9.276, 12.873], [5.176, 9.016, 16.093], [6.5, 3.707, 14.404], [2.502, 10.401, 18.157], [0.895, 7.131, 14.175], [6.941, 5.503, 10.272], [7.625, 1.305, 17.535], [4.509, 4.574, 16.335], [9.834, 5.433, 13.789], [5.966, 7.297, 19.303], [2.086, 7.563, 12.976], [7.548, 1.392, 15.002], [2.126, 6.301, 11.764], [5.018, 5.499, 13.26]]}, "structure_after_r2SCAN": {"cell_angstrom": [10.5, 10.5, 29.0], "elements": "O O Si O Si O O O O O Si Si O O O O O O O Si O O Si O O O O O Si O O O O Si O Si O Si O O Si O O O Si O O O Si O Si Si Si Si Si O O O O O O O O O Si Si Si Si O Si O Si Hf O O O Hf Hf O O O O O O Hf Hf O O O O O O O O O O O O O O O Hf Hf O O Hf Hf O O Hf Hf O O O Hf O O Hf Hf Hf O Hf O O O O O Hf O O Hf Hf O Hf O O O O Hf Hf O O Hf Hf O O Dy O Dy O Dy O Ge O O O Dy Dy O Dy O Ge O O O", "tags": "000100110111100000111011001101010000010101100100101111111100111110000000112212212121222121111221222222112111122221221122112121122211211112121112111111111111111111111", "positions_angstrom": [[3.497, 2.172, 6.174], [4.709, 10.22, 8.501], [0.591, 2.062, 8.536], [7.376, 2.528, 9.336], [2.102, 1.363, 6.184], [1.678, 7.81, 5.076], [0.701, 1.923, 10.14], [3.722, 7.656, 13.135], [9.574, 1.588, 8.192], [8.552, 0.557, 10.47], [5.811, 2.476, 9.759], [1.159, 5.009, 10.98], [4.587, 6.522, 10.661], [1.025, 2.388, 5.519], [9.637, 4.157, 6.267], [4.038, 8.484, 5.728], [7.383, 0.137, 8.143], [5.687, 0.768, 6.334], [4.361, 9.055, 10.56], [4.711, 6.647, 12.344], [0.239, 5.811, 9.882], [10.448, 8.305, 8.809], [4.373, 0.103, 10.014], [5.487, 3.634, 10.823], [1.365, 6.654, 7.457], [8.922, 6.267, 7.888], [8.364, 7.06, 10.186], [3.049, 1.013, 10.136], [2.509, 8.99, 5.834], [8.904, 7.614, 13.088], [2.26, 10.498, 5.309], [6.153, 9.16, 14.784], [4.19, 7.248, 8.105], [8.236, 1.189, 9.011], [9.948, 6.637, 5.541], [6.011, 10.142, 7.475], [7.526, 5.428, 5.847], [3.941, 7.704, 9.687], [5.747, 3.474, 6.249], [4.976, 0.704, 13.416], [4.978, 2.168, 6.789], [7.949, 5.325, 12.361], [0.244, 4.325, 12.1], [4.911, 2.234, 8.432], [9.001, 5.64, 6.396], [6.221, 7.272, 12.319], [5.216, 6.1, 6.209], [1.629, 1.094, 7.733], [2.138, 2.211, 10.828], [0.963, 3.523, 7.896], [7.636, 2.573, 14.17], [9.62, 6.892, 9.229], [6.333, 0.008, 13.905], [3.704, 2.712, 16.229], [7.565, 6.749, 13.069], [2.34, 7.808, 9.716], [5.524, 9.368, 17.473], [2.276, 3.844, 10.515], [6.573, 4.87, 8.302], [2.074, 9.091, 7.387], [7.826, 2.117, 12.598], [5.542, 1.07, 10.622], [9.721, 0.208, 12.812], [8.859, 3.388, 14.756], [8.382, 0.642, 12.061], [6.244, 4.941, 6.695], [4.938, 7.596, 6.737], [1.471, 7.997, 8.382], [6.199, 8.6, 7.009], [1.042, 6.544, 5.858], [1.518, 5.007, 5.574], [0.704, 3.779, 6.294], [9.251, 8.875, 19.513], [7.244, 10.112, 12.635], [5.636, 5.896, 21.866], [9.136, 3.373, 21.676], [5.827, 8.772, 19.471], [7.385, 4.781, 22.158], [7.381, 8.66, 23.612], [7.471, 9.793, 20.104], [5.635, 3.372, 21.674], [7.314, 4.645, 20.093], [2.135, 5.895, 21.867], [7.756, 7.753, 18.706], [3.885, 4.782, 22.158], [0.384, -0.467, 22.144], [7.388, 6.221, 23.678], [0.157, 2.292, 19.0], [9.134, 0.652, 21.858], [2.59, 2.186, 17.331], [3.344, 2.267, 14.744], [1.864, 4.67, 17.998], [4.145, 4.214, 19.599], [3.882, 8.661, 23.615], [3.885, 6.22, 23.681], [9.055, -0.096, 17.962], [5.632, 8.624, 21.662], [3.883, 3.407, 23.627], [9.135, 5.898, 21.856], [3.883, 0.965, 23.672], [9.135, 8.627, 21.66], [5.636, 7.37, 23.248], [7.229, 5.878, 18.549], [3.85, 9.466, 19.816], [2.135, 8.622, 21.661], [10.16, 9.058, 13.818], [9.158, 3.441, 19.497], [5.642, 0.681, 19.054], [2.396, 7.095, 18.53], [0.384, 4.781, 22.156], [9.135, 7.369, 23.243], [0.386, 3.407, 23.628], [0.384, 0.964, 23.674], [7.446, 2.485, 18.791], [2.135, 7.37, 23.249], [2.134, 0.648, 21.856], [7.221, 6.303, 14.605], [5.656, 5.246, 15.19], [9.135, 2.114, 23.256], [5.634, 2.114, 23.254], [2.531, 1.993, 12.366], [0.088, 9.791, 16.824], [7.383, 3.407, 23.63], [0.424, 4.592, 20.082], [2.133, 3.371, 21.673], [9.305, 8.992, 15.564], [0.255, 7.335, 20.135], [3.883, -0.468, 22.142], [0.38, 6.22, 23.678], [5.634, 0.648, 21.86], [3.772, 0.453, 18.031], [1.95, 3.115, 19.242], [7.384, 0.965, 23.676], [1.892, 8.709, 19.543], [0.368, 9.968, 20.09], [3.622, 9.88, 15.809], [9.175, 5.11, 18.227], [0.383, 8.66, 23.614], [0.524, 6.108, 18.611], [7.384, -0.465, 22.143], [4.636, 6.993, 15.964], [6.265, 5.051, 17.086], [5.453, 2.637, 19.7], [2.134, 2.114, 23.252], [0.93, -0.192, 15.071], [0.025, 8.082, 17.863], [4.58, 2.882, 12.812], [4.99, 1.907, 16.934], [2.696, 0.277, 13.933], [3.537, 1.771, 19.639], [3.902, 5.697, 17.921], [1.519, 9.044, 12.749], [4.896, 8.714, 15.913], [6.228, 3.418, 14.33], [1.973, 10.009, 17.971], [0.784, 6.886, 14.127], [6.875, 5.517, 10.28], [7.118, 0.795, 17.416], [3.98, 4.309, 16.129], [9.74, 5.119, 13.696], [5.431, 6.848, 19.104], [1.97, 7.367, 12.942], [7.222, 1.09, 14.912], [2.119, 6.12, 11.732], [4.717, 5.248, 13.173]]}, "notes_on_the_results": {"known_limit": "Where our DFT code holds a lanthanide's 4f shell in the core, it uses pslibrary's PAW files with an added f projector. That projector was set by agreement with VASP, so a repeat in VASP isn't wholly independent. "}, "run_times": ["melt and quench of 2 cells with the learned potential PET-MAD, 64 runs (165 atoms): 2,456 to 5,057 s each on 4 vCPUs (AMD EPYC, Intel Xeon).", "r²SCAN relaxation in our DFT code, 128 runs (165 atoms): 150 to 1,393 s each on 16 vCPUs (AMD EPYC, Intel Xeon).", "HSE06 single point in our DFT code, 3 runs (165 atoms): 461 to 1,679 s each on 16 vCPUs (AMD EPYC, Intel Xeon)."]}